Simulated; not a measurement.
{"formula": "Sn3GeBr8", "space_group": "R-3m", "property": "one free layer's structure and bands, and the energy to peel it off the crystal", "method": {"name": "r²SCAN+rVV10, with HSE06 for the gap that is marked so", "program": "dft", "known_error": "In our tests its exfoliation energies lay within the wide scatter of measurements for three crystals and 35% under the one measurement for a fourth, the gaps of 11 monolayers were on average a fifth narrower than tunnelling spectra give on a substrate (which itself narrows them), and the ionisation energies of three dichalcogenides were within 0.15 eV of the usual values on a substrate, so that with the narrow gaps their affinities came out 0.4 to 0.6 eV too large, while wide-gap BN's ionisation energy was 1.5 eV too small. Those tests were all without HSE06."}, "notes": ["The layer's other figures leave out spin–orbit coupling.", "The shortest contact between the crystal's layers is Br–Br.", "The layer was relaxed with about 14 Å of vacuum between its images, keeping its symmetry, and wasn't tested for distortions or unstable vibrations. Its cell is converged to about 0.3% by its stress, with any steps made between relaxations in fixed cells.", "The space group and the ground state are the bulk crystal's, as are the sizes of the errors in the later notes, though their warnings about the method hold for the layer too.", "The remaining notes are on the crystal's structure and ground state.", "The gap of a halide in r²SCAN+rVV10 is typically 25 to 35% too narrow, by our tests."], "caution": "Some of these results are doubtful; see the notes after them.", "values": {"exfoliation_energy_meV_per_Å2": 11.3, "exfoliation_energy_meV_per_atom": 58, "layer_band_gap_eV": 2.43, "layer_gap_is_direct": false, "layer_least_direct_gap_eV": 2.89, "layer_valence_top_at": "a point 0.9 of the way from Γ to K", "layer_conduction_bottom_at": "Γ", "layer_band_gap_hse06_eV": 2.9, "layer_band_gap_with_spin_orbit_eV": 2.38, "layer_ionisation_energy_eV": 6.57, "layer_electron_affinity_eV": 4.14, "layer_magnetic_order": "none", "layer_thickness_between_outermost_nuclei_Å": 3.45, "layer_strain_when_freed_percent": -0.4, "layer_spacing_in_the_crystal_Å": 6.35, "shortest_contact_between_layers_Å": 3.81}, "structure": {"free_layer": {"layer_group_in_its_standard_setting": "p-3m1", "cell": {"a": 8.428, "b": 8.428, "gamma": 120.0}, "columns": ["element", "x", "y", "height_Å"], "atoms": [["Sn", 0.0, 0.5, 0.0], ["Sn", 0.5, 0.0, 0.0], ["Sn", 0.5, 0.5, 0.0], ["Ge", 0.0, 0.0, 0.0], ["Br", 0.6667, 0.3333, -1.724], ["Br", 0.158, 0.316, -1.648], ["Br", 0.158, 0.842, -1.648], ["Br", 0.684, 0.842, -1.648], ["Br", 0.316, 0.158, 1.648], ["Br", 0.842, 0.158, 1.648], ["Br", 0.842, 0.684, 1.648], ["Br", 0.3333, 0.6667, 1.724]], "relaxed_in": "r²SCAN+rVV10"}, "bulk_crystal": {"cell": {"a": 8.463, "c": 19.041}, "sites": [["Sn", "9d", 0.5, 0, 0.5], ["Ge", "3b", 0, 0, 0.5], ["Br", "6c", 0, 0, 0.2554], ["Br", "18h", 0.1582, 0.8418, 0.586]], "relaxed_in": "r²SCAN+rVV10", "starting_structure": "a calculated one from the Alexandria database"}}, "ground_state": {"method": "r²SCAN+rVV10", "program": "dft", "energy_above_hull_meV_per_atom": 49, "magnetic_order": "none"}, "notes_on_the_results": {"notes": ["Where the edges lie is less sure than the gap, since other valleys may come close.", "In HSE06, by the DFT code, at the same positions and without spin–orbit coupling, the layer's gap is 2.90 eV, indirect by 0.48 eV. The crystal's gap in HSE06 is 2.67 eV.", "In the DFT code's r²SCAN+rVV10, the layer's gap is 2.38 eV with spin–orbit coupling and 2.43 eV without."]}, "run_times": {"this_property": ["r²SCAN+rVV10 single point, 8 runs (12 atoms): from 6 s to 11 s (both of those: 9 k-points, cell with vacuum) on 4 vCPUs, summing to 66 s.", "r²SCAN+rVV10 single point (12 atoms, 45 k-points): 5 s on 16 vCPUs (AMD EPYC).", "r²SCAN+rVV10 relaxation in a fixed cell, 3 runs (12 atoms, 9 k-points, cell with vacuum, 4 steps): 10 to 14 s each on 4 vCPUs (AMD EPYC), summing to 35 s.", "r²SCAN+rVV10 single point with band energies, 8 runs (12 atoms, 9 k-points, cell with vacuum): from 6 s (bands at 21 k-points) to 24 s (bands at 63 k-points) on 16 vCPUs, summing to 2.1 min.", "HSE06 single point with band energies (12 atoms, 9 k-points, bands at 2 k-points, cell with vacuum): 23 s on 32 vCPUs (Intel Xeon).", "HSE06 single point with band energies (12 atoms, 3×3×3 k-mesh, bands at 4 k-points): 32 s on 16 vCPUs (Intel Xeon).", "r²SCAN+rVV10+SOC single point with band energies (12 atoms, 9 k-points, bands at 10 k-points, cell with vacuum): 19 s on 16 vCPUs (Intel Xeon).", "Together these used 68 vCPU-minutes."]}}